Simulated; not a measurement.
{"formula": "Cu3PS4", "space_group": "P-43m", "property": "optical response and colour of a metal", "method": {"name": "r²SCAN", "program": "dft", "known_error": "In our tests on 21 metals, its reflectance near 633 nm missed the measured one by 4 percentage points in the median, but by 19 to 28 in copper, TiN and AuAl₂, and in an earlier test by 38 in VN."}, "notes": ["The spectrum is that of independent particles, without local fields or spin–orbit coupling. The free electrons' damping isn't calculated, but taken as 0.1 eV. The transitions between bands are smeared by 0.1 eV, and their lifetimes, which would smooth peaks and dips, are left out.", "A reflectance is a flat surface's at normal incidence, and the colour is that of its mirror reflection in daylight. They and ε are means over polarisations. The film is free-standing and has that mean ε, and the sunlight is AM1.5G. The sphere is far smaller than the wavelength, and a value for a range is a mean over photon energy. The dip is the lowest clear local minimum from 390 to 750 nm, and its place is only rough.", "r²SCAN puts the filled d bands of Cu too high, so any transitions from them begin too low, in a true metal by some tenths of an eV.", "The remaining notes are on the crystal's structure and ground state.", "r²SCAN puts Cu's and Ag's filled d levels too high, so such a compound's gap is typically 0.6 to 1.1 eV too narrow, and can close."], "caution": "Some of these results are doubtful; see the notes after them.", "structure": {"cell": {"a": 5.16}, "sites": [["Cu", "3c", 0, 0.5, 0.5], ["P", "1a", 0, 0, 0], ["S", "4e", 0.2355, 0.2355, 0.2355]], "relaxed_in": "r²SCAN", "starting_structure": "a calculated one from the Open Quantum Materials Database"}, "values": {"unscreened_plasma_energy_of_free_electrons_eV": null, "lowest_plasmon_eV": null, "interband_onset_eV": 1.18, "reflectance_percent": {"450 nm": 35, "550 nm": 32, "633 nm": 27, "650 nm": 27}, "permittivity_at_633_nm": {"ε1": 9.8, "ε2": 2.4}, "dip_in_reflectance": {"wavelength_nm": 680, "reflectance_percent": 26}, "interband_ε2": {"0.5 eV": 0.01, "0.75 eV": 0.14, "1 eV": 0.45, "1.25 eV": 1.6, "1.5 eV": 6.9, "2 eV": 2.4, "3 eV": 8.6, "5 eV": 4.2}, "colour_CIELAB": {"L*": 63, "a*": -2, "b*": -5, "C*": 5}, "sunlight_absorbed_by_an_opaque_piece_percent": 69, "daylight_through_a_10_nm_film_percent": 56, "absorption_of_a_small_sphere_in_water_um2_per_um3": {"400 to 700 nm": 6.2, "700 to 1350 nm": 2.3}, "mean_interband_ε2_from_800_to_2500_nm": 1.6}, "ground_state": {"method": "r²SCAN", "program": "dft", "energy_above_hull_meV_per_atom": 40, "magnetic_order": "none"}, "notes_on_the_results": {"notes": ["In this method it is a semimetal, whose few free carriers depend on how the Fermi level is smeared. Their plasma energy comes out under 0.1 eV, which is too rough to count as a value, and the plasmon gets none either.", "Up to 8 eV, the mean ε₂ of the transitions between bands has local peaks of 6.8 at 1.6 eV, 10 at 3.2 eV, 9.2 at 3.8 eV and 9.5 at 5.9 eV. It first reaches 1 at 1.18 eV.", "Between 0.5 and 5 eV, a small sphere of it in water absorbs with its most prominent peak at 4.52 eV, where its cross-section for each volume is 39 μm² per μm³ and ε is 2.7 + 5.9i. The sphere's plasmon needs ε₁ near −3.5 and a small ε₂.", "The remaining notes are on the crystal's structure and ground state.", "The crystal lies 40 meV per atom above another structure of this formula, a measured one (COD 8104123) in space group Pmn2_1."]}, "run_times": {"this_property": ["r²SCAN single point with independent-particle optics (8 atoms, 500 k-points, 42 empty bands, k·p interpolation between the k-points): 1.8 min on 4 vCPUs (AMD EPYC)."]}}